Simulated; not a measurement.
{"formula": "Ti5Ge3", "space_group": "P6_3/mcm", "property": "dilute substitutional solute", "of": {"solute": "Ga"}, "method": {"name": "r²SCAN supercell, relaxed in a fixed cell and corrected for its strain", "program": "dft", "known_error": "In pure non-magnetic metals, plain r²SCAN missed 22 measured heats of solution by 0.13 eV on average and up to 0.5, 32 changes of volume by 0.6 Å³ and up to 3.8, with transition metals' the worst, and 18 bindings with a vacancy by 0.07 eV and up to 0.2, and all three heats at saturation were 0.3 to 0.7 eV too high; no compound was checked."}, "notes": ["One atom of Ga took the place of one of Ge or Ti in a supercell of 96 atoms that repeats every 10.4 Å, and the atoms were relaxed in the fixed cell. Each of three unlike sites was calculated.", "An element's sites are numbered in the order in which the structure lists them."], "structure": {"cell": {"a": 7.55, "c": 5.194}, "sites": [["Ti", "4d", "1/3", "2/3", 0], ["Ti", "6g", 0.251, 0, 0.25], ["Ge", "6g", 0.6109, 0, 0.25]], "relaxed_in": "r²SCAN", "starting_structure": "a measured one from the Crystallography Open Database"}, "values": {"replaces": "Ge", "heat_of_solution_from_its_element_eV": -1.33, "chemical_potential_of_the_replaced_atom_for_that_heat_from_its_element_eV": -1.94, "heat_of_solution_at_saturation_eV": -0.04, "change_of_volume_Å3_per_solute_atom": 0.6}, "ground_state": {"method": "r²SCAN", "program": "dft", "energy_above_hull_meV_per_atom": 0, "magnetic_order": "none"}, "notes_on_the_results": {"notes": ["Its heat of solution on Ge is −1.33 eV, counted from α-Ga (space group Cmce), so dissolving it gives off heat. That is for the growth of the host that favours the solute most, with a chemical potential, counted from the element at 0 K, of −1.94 eV for Ge, in equilibrium with solid Ti₂Ge from Alexandria. The heat would be 1.07 eV on Ti2 and 1.12 eV on Ti1, in the growth that favours each. So those differences needn't be site preferences. The Ga prefers the site of Ge to that of Ti2 by 3.18 eV where the host is grown poorest in Ge, and the site of Ge to that of Ti2 by 1.09 eV where it is poorest in Ti. At saturation the heat on Ge is −0.04 eV, with chemical potentials, counted from the elements at 0 K, of −0.61 eV for Ga and −1.25 eV for Ge, in equilibrium with solid Ti₅Ga₃ from the Materials Project. With little or no cost even then, it may dissolve far beyond the dilute limit, or form a compound that isn't listed.", "With the Ga on Ge, relaxing moves the nearest atoms: 9 Ti by 0.01 Å outwards on average; 2 Ge by 0.03 Å inwards. The Ga ends 0.02 Å off the site, and as nearest neighbours has 9 Ti at 2.59 to 2.82 Å and 2 Ge at 3.05 Å. By the cell's stress and the host's bulk modulus, each atom of Ga would swell the crystal by 0.6 Å³, or 4% of a mean atom's volume. The Ga has next to no moment.", "On Ti2 the Ga would change the volume by +1.2 Å³, ends 0.59 Å off the site, and has 2 Ge at 2.58 Å and 2 Ti at 2.82 Å. On Ti1 it would change the volume by +0.1 Å³, and has 2 Ti at 2.57 Å and 6 Ge at 2.72 Å.", "No site between the atoms was calculated. Each cell was relaxed again after the Ga had been pushed 0.3 Å off its place, so that no symmetry could hold it. That gained no more than 0.02 eV. A lower form may still have been missed. Zero-point motion and the entropy of vibrations are left out."]}, "run_times": {"this_property": ["Choice of a supercell: 2 s on 16 vCPUs (AMD EPYC).", "r²SCAN single point (16 atoms, 900 k-points): 51 s on 4 vCPUs (Intel Xeon).", "r²SCAN single point, 7 runs: from 14 s (16 atoms, 900 k-points) to 9.2 min (96 atoms, 150 k-points) on 16 vCPUs (AMD EPYC), summing to 28 min.", "r²SCAN relaxation in a fixed cell, 9 runs (96 atoms, 12 k-points): from 66 s (4 steps) to 4.6 min (spin-polarised, 2 steps) on 16 vCPUs, summing to 21 min.", "r²SCAN single point, 2 runs (96 atoms, 150 k-points, spin-polarised): 10 to 12 min each on 32 vCPUs (AMD EPYC).", "r²SCAN relaxation in a fixed cell (96 atoms, 12 k-points, spin-polarised, 5 steps): 8.3 min on 16 vCPUs (AMD EPYC).", "Together these used 27 vCPU-hours.", "Its runs, timed or not, include those on the perfect crystal, but not any shared ones behind its elements' energies and its competing phases."]}}